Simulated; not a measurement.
{"formula": "AuAlS2", "space_group": "R-3m", "property": "lattice thermal conductivity", "of": {"temperature_K": 300}, "method": {"name": "the phonons' Boltzmann equation with three-phonon, four-phonon and isotope scattering, and wave-like tunnelling between branches, on forces from r²SCAN", "program": "The DFT code, phono3py 4.13 and FourPhonon 1.3, with our own scripts for the force constants", "known_error": "In our test of r²SCAN near 300 K on 44 crystals that are bonded in three dimensions, it lay typically 13% above single crystals' measured values and 50% above polycrystals', and one in ten was off by a factor of 2."}, "notes": ["The crystal is taken as perfectly ordered, and any mixing of its elements on one kind of site, as in a solid solution, would usually lower the conductivity, and greatly if their masses differ widely.", "The conductivity is a mean over directions, for the perfect lattice as it is at 0 K, whether or not that survives to this temperature.", "The force constants were fitted to the forces in 108 randomly displaced supercells, with Born charges found by perturbation theory with r²SCAN.", "The strongest bonds set the cubic forces' share, which says little of a loosely held atom.", "The carriers' medians are weighted by the heat that each mode carries, and that of the free path needn't be the product of the other two. These medians follow whichever modes still carry the heat, so more scattering can raise them.", "Branches are counted from the lowest at each wavevector.", "The phonons' mesh has 3,969 wavevectors, and a listed mode's share of the heat is that of all its equivalent wavevectors together. The modes nearest Γ also stand for the longer waves that the mesh misses, so their shares, and those of the lowest frequencies, depend on the mesh. The four-phonon rates are sampled at random, so the lifetime and share of a mode that is scattered mostly that way can be far off.", "Tunnelling between branches is in the conductivity, and is left out of the shares of the heat and of the medians.", "The grains' walls are taken to scatter every phonon. The values by axis within one grain have the bulk crystal's tunnelling.", "Wavevectors q are in the reciprocal axes of the conventional cell.", "The values leave out spin–orbit coupling.", "The remaining notes are on the crystal's structure and ground state.", "The gap in r²SCAN is typically 20 to 30% too narrow, by our tests."], "structure": {"cell": {"a": 3.541, "c": 21.426}, "sites": [["Au", "3a", 0, 0, 0], ["Al", "3b", 0, 0, 0.5], ["S", "6c", 0, 0, 0.1074]], "relaxed_in": "r²SCAN", "starting_structure": "a calculated one from the Open Quantum Materials Database"}, "values": {"conductivity_W_per_m_K": 17, "conductivity_by_axis_W_per_m_K": {"a": 14, "b": 14, "c": 22}, "isotopically_pure_conductivity_W_per_m_K": 17, "conductivity_in_100_nm_grains_W_per_m_K": 9.3, "conductivity_by_axis_within_one_100_nm_grain_W_per_m_K": {"a": 9.2, "b": 9.2, "c": 9.6}, "frequency_below_which_heat_is_carried_in_100_nm_grains_cm-1": {"50%": 105, "90%": 243}, "percent_of_heat_by_the_lowest_three_branches_in_100_nm_grains": 43, "lattice_thermal_diffusivity_mm2_per_s": 9.1, "isochoric_heat_capacity_MJ_per_m3_K": 1.86, "heat_carriers": {"median_free_path_nm": 62, "median_speed_km_per_s": 3.3, "median_lifetime_ps": 17, "percent_of_heat_capacity_that_carries_half_the_heat": 2.0}, "frequency_below_which_heat_is_carried_cm-1": {"50%": 75, "90%": 203}, "percent_of_heat_by_frequency_cm-1": {"0 to 50": 39, "50 to 100": 27, "100 to 150": 12, "150 to 200": 11, "200 to 250": 5, "250 to 300": 3, "over 300": 2}, "percent_of_heat_by_branch": {"1": 12, "2": 13, "3": 37, "4": 14, "5": 16, "6": 2, "7 to 12": 5}, "modes_that_carry_the_most_heat": [{"branch": 3, "at": "q = (0, 1/21, 1/3)", "equivalent_wavevectors": 6, "frequency_cm-1": 40, "speed_km_per_s": 6.8, "lifetime_ps": 74, "percent_of_heat": 2.6}, {"branch": 3, "at": "q = (1/21, 0, 1/3)", "equivalent_wavevectors": 6, "frequency_cm-1": 40, "speed_km_per_s": 6.7, "lifetime_ps": 73, "percent_of_heat": 2.4}, {"branch": 3, "at": "q = (0, 0, 1/3)", "equivalent_wavevectors": 2, "frequency_cm-1": 38, "speed_km_per_s": 7.2, "lifetime_ps": 140, "percent_of_heat": 2.2}, {"branch": 1, "at": "q = (0, 1/21, 1/3)", "equivalent_wavevectors": 6, "frequency_cm-1": 17, "speed_km_per_s": 2.5, "lifetime_ps": 450, "percent_of_heat": 2.1}, {"branch": 2, "at": "q = (1/21, 0, 1/3)", "equivalent_wavevectors": 6, "frequency_cm-1": 22, "speed_km_per_s": 3.0, "lifetime_ps": 260, "percent_of_heat": 1.7}, {"branch": 1, "at": "q = (1/21, 0, 0)", "equivalent_wavevectors": 6, "frequency_cm-1": 7, "speed_km_per_s": 1.6, "lifetime_ps": 730, "percent_of_heat": 1.6}, {"branch": 3, "at": "q = (1/21, 1/21, 1/3)", "equivalent_wavevectors": 12, "frequency_cm-1": 43, "speed_km_per_s": 5.5, "lifetime_ps": 42, "percent_of_heat": 1.6}, {"branch": 2, "at": "q = (1/21, 0, 0)", "equivalent_wavevectors": 6, "frequency_cm-1": 13, "speed_km_per_s": 2.4, "lifetime_ps": 320, "percent_of_heat": 1.6}], "heat_capacity_weighted_anharmonic_linewidth_percent_of_frequency": 1.6, "cubic_forces_at_classical_thermal_displacements_percent_of_harmonic": 16, "four_phonon_percent_of_heat_carrying_phonons_scattering": 16, "tunnelling_percent_of_conductivity": 1}, "ground_state": {"method": "r²SCAN", "program": "dft", "energy_above_hull_meV_per_atom": 0, "magnetic_order": "none"}, "notes_on_the_results": {"notes": ["The conductivity would be 31% higher without four-phonon scattering, and unchanged in the relaxation-time approximation.", "Our own correction for the longest sound waves, which phono3py's mesh samples poorly, gives 8% of the conductivity.", "By the fitted force constants, the lowest optical mode at Γ is 91 cm⁻¹, moving the atoms mostly perpendicular to c, with 41% of its kinetic energy on S, 31% on Au and 27% on Al; and the lowest mode of the waves that double the cell, at q = (0, 1/2, 1), is 35 cm⁻¹, moving the atoms mostly perpendicular to c, with 98% of its kinetic energy on Au. Under 40 cm⁻¹ the fit can be off by tens of cm⁻¹, and can hide a weak instability.", "A separate calculation of its harmonic spectrum, by frozen waves, found no imaginary mode at its own wavevectors."]}, "run_times": {"this_property": ["Drawing of randomly displaced supercells: 1 s on 4 vCPUs (AMD EPYC).", "r²SCAN single point, 106 runs: from 7 s (16 atoms, 18 k-points) to 29 s (32 atoms, 12 k-points) on 4 vCPUs (AMD EPYC), summing to 29 min.", "r²SCAN single point, 6 runs: from 11 s (28 atoms, 20 k-points) to 15 s (32 atoms, 24 k-points) on 16 vCPUs (AMD EPYC), summing to 80 s.", "r²SCAN DFPT permittivity and Born charges with their ground state (4 atoms, 242 k-points, further k-points of its own for the field's response): 24 s on 4 vCPUs (AMD EPYC).", "phono3py and FourPhonon, phonon Boltzmann transport with three-phonon scattering and randomly sampled four-phonon processes, after a fit of force constants to given forces (4 atoms, 3,969 three-phonon q-points): 5.5 min on 16 vCPUs (AMD EPYC).", "Together these used 3.8 vCPU-hours."]}}